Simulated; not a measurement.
{"series": "A free film of a compound in the phase polar orthorhombic (Pca2₁) with (111) faces, 3 layers of cations thick, with its lattice free, bare", "what_changes": "the compound", "about": "These values are gathered from the members' own records, and the series may have further members that aren't given here. A pair of members is compared in the methods that have both. The methods disagree on it if two put it in opposite orders, each by more than any stated margin, and it's otherwise too close to tell if one is within that margin. Signs are counted likewise. A percentage is null where the mean size is within the margin. Agreement between methods doesn't show that they're right.", "quantities": [{"quantity": "the film's energy over the compound's usual crystal, in meV per cation", "methods_and_checks": ["Single points, in VASP unless another code is named, on r²SCAN+rVV10 structures that the learned potential PET-MAD searched, at 0 K with static nuclei. One-shot HSE06 is HSE06's energy and levels on r²SCAN+rVV10's orbitals, without self-consistency. r²SCAN+rVV10's bare surface energies, as means over Wulff shapes, against 17 measured on oxides, nearly all by calorimetry on powders: 28% off on average (our mark is 25%), and 7 are too large in size; the changes between them are 79% off (mark 50%), and 37 of 49 go the right way. This missed our marks. The measurements disagree too: monoclinic ZrO2 has 3.45 J/m² by its heat of solution (Radha et al., 2009), and 1.93 by that of adsorbing water (Drazin and Castro, 2015). r²SCAN+rVV10's shifts of the outer atoms, against 18 from diffraction on TiO2, Al2O3, MgO and ZnO: 64% off on average (our mark is 40%), and 12 are too large in size; 16 of 18 have the right sign. This missed our marks. A search with twice the effort, from another seed, found a lower form, by over 0.02 J/m², in 0 of 40 bare films that keep their phase. The largest gain was 0.00 J/m², or 0% of their mean surface energy. The records give the forms so found, but a film with no such start may have missed as much."], "members": [{"member": "HfO2", "note": "Its faces have over 11 μC/cm² of uncancelled charge.", "r²SCAN+rVV10": 793.9, "r²SCAN": 701.7, "PBEsol": 657.2, "LDA": 734.8, "one-shot HSE06": 644.6, "HSE06": 642.9}, {"member": "ZrO2", "note": "It has left its phase, as it was cut.", "r²SCAN+rVV10": 623.8, "r²SCAN": 552.6, "PBEsol": 507.5, "LDA": 555.4, "one-shot HSE06": 511.7, "HSE06": 509.8}, {"member": "Hf0.5Zr0.5O2", "note": "Its faces have over 11 μC/cm² of uncancelled charge.", "r²SCAN+rVV10": 756.1, "r²SCAN": 667.3, "PBEsol": 628.1, "LDA": 704.0, "one-shot HSE06": 617.5, "HSE06": 616.4}], "agreement": {"margin": 5.0, "all methods": {"on_each_member's_sign": {"agree": 3, "disagree": 0}, "on_each_pair's_order": {"agree": 3, "disagree": 0}}, "r²SCAN against r²SCAN+rVV10": {"on_each_member's_sign": {"agree": 3, "disagree": 0}, "on_each_pair's_order": {"agree": 3, "disagree": 0}, "mean_difference": -84.1, "mean_absolute_difference_as_percent_of_the_mean_size": 11.6, "mean_absolute_difference_in_changes_between_members_as_percent_of_their_mean_size": 12.3}, "PBEsol against r²SCAN+rVV10": {"on_each_member's_sign": {"agree": 3, "disagree": 0}, "on_each_pair's_order": {"agree": 3, "disagree": 0}, "mean_difference": -127.0, "mean_absolute_difference_as_percent_of_the_mean_size": 17.5, "mean_absolute_difference_in_changes_between_members_as_percent_of_their_mean_size": 12.0}, "LDA against r²SCAN+rVV10": {"on_each_member's_sign": {"agree": 3, "disagree": 0}, "on_each_pair's_order": {"agree": 3, "disagree": 0}, "mean_difference": -59.9, "mean_absolute_difference_as_percent_of_the_mean_size": 8.3, "mean_absolute_difference_in_changes_between_members_as_percent_of_their_mean_size": 9.6}, "one-shot HSE06 against r²SCAN+rVV10": {"on_each_member's_sign": {"agree": 3, "disagree": 0}, "on_each_pair's_order": {"agree": 3, "disagree": 0}, "mean_difference": -133.0, "mean_absolute_difference_as_percent_of_the_mean_size": 18.4, "mean_absolute_difference_in_changes_between_members_as_percent_of_their_mean_size": 21.9}, "HSE06 against r²SCAN+rVV10": {"on_each_member's_sign": {"agree": 3, "disagree": 0}, "on_each_pair's_order": {"agree": 3, "disagree": 0}, "mean_difference": -135.0, "mean_absolute_difference_as_percent_of_the_mean_size": 18.6, "mean_absolute_difference_in_changes_between_members_as_percent_of_their_mean_size": 21.8}}}, {"quantity": "the film's gap, in eV", "methods_and_checks": ["Single points, in VASP unless another code is named, on r²SCAN+rVV10 structures that the learned potential PET-MAD searched, at 0 K with static nuclei. One-shot HSE06 is HSE06's energy and levels on r²SCAN+rVV10's orbitals, without self-consistency. The crystals' ionisation energies in HSE06, one-shot or self-consistent, against 9 from photoemission on oxides and GaN: 7% off on average (our mark is 10%), and 3 are too large in size; the changes between them are 71% off (mark 50%), and 24 of 27 go the right way. This missed our marks. A search with twice the effort, from another seed, found a lower form, by over 0.02 J/m², in 0 of 40 bare films that keep their phase. The largest gain was 0.00 J/m², or 0% of their mean surface energy. The records give the forms so found, but a film with no such start may have missed as much. One-shot gaps are wider than self-consistent ones by 10% in TiO2, 32% in CeO2, and within 5% of them in our other compounds that had both."], "members": [{"member": "HfO2", "note": "Its faces have over 11 μC/cm² of uncancelled charge.", "r²SCAN+rVV10": 3.95, "one-shot HSE06": 5.17, "HSE06": 4.97}, {"member": "ZrO2", "note": "It has left its phase, as it was cut.", "r²SCAN+rVV10": 4.5, "one-shot HSE06": 5.74, "HSE06": 5.64}, {"member": "Hf0.5Zr0.5O2", "note": "Its faces have over 11 μC/cm² of uncancelled charge.", "r²SCAN+rVV10": 3.78, "one-shot HSE06": 4.99, "HSE06": 4.83}], "agreement": {"margin": 0.05, "all methods": {"on_each_member's_sign": {"agree": 3, "disagree": 0}, "on_each_pair's_order": {"agree": 3, "disagree": 0}}, "one-shot HSE06 against r²SCAN+rVV10": {"on_each_member's_sign": {"agree": 3, "disagree": 0}, "on_each_pair's_order": {"agree": 3, "disagree": 0}, "mean_difference": 1.22, "mean_absolute_difference_as_percent_of_the_mean_size": 30.0, "mean_absolute_difference_in_changes_between_members_as_percent_of_their_mean_size": 4.2}, "HSE06 against r²SCAN+rVV10": {"on_each_member's_sign": {"agree": 3, "disagree": 0}, "on_each_pair's_order": {"agree": 3, "disagree": 0}, "mean_difference": 1.07, "mean_absolute_difference_as_percent_of_the_mean_size": 26.2, "mean_absolute_difference_in_changes_between_members_as_percent_of_their_mean_size": 16.7}}}, {"quantity": "the mean strain of the free lattice, in per cent", "methods_and_checks": ["Single points, in VASP unless another code is named, on r²SCAN+rVV10 structures that the learned potential PET-MAD searched, at 0 K with static nuclei. One-shot HSE06 is HSE06's energy and levels on r²SCAN+rVV10's orbitals, without self-consistency. It hasn't been checked against measurements. A search with twice the effort, from another seed, found a lower form, by over 0.02 J/m², in 0 of 40 bare films that keep their phase. The largest gain was 0.00 J/m², or 0% of their mean surface energy. The records give the forms so found, but a film with no such start may have missed as much."], "members": [{"member": "HfO2", "note": "Its faces have over 11 μC/cm² of uncancelled charge.", "r²SCAN+rVV10": -2.21}, {"member": "ZrO2", "note": "It has left its phase, as it was cut.", "r²SCAN+rVV10": -5.8}, {"member": "Hf0.5Zr0.5O2", "note": "Its faces have over 11 μC/cm² of uncancelled charge.", "r²SCAN+rVV10": -2.33}]}, {"quantity": "the vacuum's level beside the polarisation's negative face, over that beside its positive one, in eV", "methods_and_checks": ["Single points, in VASP unless another code is named, on r²SCAN+rVV10 structures that the learned potential PET-MAD searched, at 0 K with static nuclei. One-shot HSE06 is HSE06's energy and levels on r²SCAN+rVV10's orbitals, without self-consistency. It hasn't been checked against measurements. A search with twice the effort, from another seed, found a lower form, by over 0.02 J/m², in 0 of 40 bare films that keep their phase. The largest gain was 0.00 J/m², or 0% of their mean surface energy. The records give the forms so found, but a film with no such start may have missed as much."], "members": [{"member": "HfO2", "note": "Its faces have over 11 μC/cm² of uncancelled charge.", "r²SCAN+rVV10": 1.39, "r²SCAN": 1.39, "PBEsol": 1.27, "LDA": 1.27}, {"member": "ZrO2", "note": "It has left its phase, as it was cut.", "r²SCAN+rVV10": 0.0, "r²SCAN": 0.0, "PBEsol": 0.0, "LDA": 0.0}, {"member": "Hf0.5Zr0.5O2", "note": "Its faces have over 11 μC/cm² of uncancelled charge.", "r²SCAN+rVV10": 1.2, "r²SCAN": 1.2, "PBEsol": 1.1, "LDA": 1.11}], "agreement": {"margin": 0.05, "all methods": {"on_each_member's_sign": {"agree": 2, "disagree": 0, "too_close_to_tell": 1}, "on_each_pair's_order": {"agree": 3, "disagree": 0}}, "r²SCAN against r²SCAN+rVV10": {"on_each_member's_sign": {"agree": 2, "disagree": 0, "too_close_to_tell": 1}, "on_each_pair's_order": {"agree": 3, "disagree": 0}, "mean_difference": 0.0, "mean_absolute_difference_as_percent_of_the_mean_size": 0.0, "mean_absolute_difference_in_changes_between_members_as_percent_of_their_mean_size": 0.0}, "PBEsol against r²SCAN+rVV10": {"on_each_member's_sign": {"agree": 2, "disagree": 0, "too_close_to_tell": 1}, "on_each_pair's_order": {"agree": 3, "disagree": 0}, "mean_difference": -0.0733, "mean_absolute_difference_as_percent_of_the_mean_size": 8.5, "mean_absolute_difference_in_changes_between_members_as_percent_of_their_mean_size": 8.6}, "LDA against r²SCAN+rVV10": {"on_each_member's_sign": {"agree": 2, "disagree": 0, "too_close_to_tell": 1}, "on_each_pair's_order": {"agree": 3, "disagree": 0}, "mean_difference": -0.07, "mean_absolute_difference_as_percent_of_the_mean_size": 8.1, "mean_absolute_difference_in_changes_between_members_as_percent_of_their_mean_size": 8.6}}}, {"quantity": "the polar shift in the film's middle, as a percentage of the crystal's", "methods_and_checks": ["Single points, in VASP unless another code is named, on r²SCAN+rVV10 structures that the learned potential PET-MAD searched, at 0 K with static nuclei. One-shot HSE06 is HSE06's energy and levels on r²SCAN+rVV10's orbitals, without self-consistency. It hasn't been checked against measurements. A search with twice the effort, from another seed, found a lower form, by over 0.02 J/m², in 0 of 40 bare films that keep their phase. The largest gain was 0.00 J/m², or 0% of their mean surface energy. The records give the forms so found, but a film with no such start may have missed as much."], "members": [{"member": "HfO2", "note": "Its faces have over 11 μC/cm² of uncancelled charge.", "r²SCAN+rVV10": 73.0}, {"member": "ZrO2", "note": "It has left its phase, as it was cut."}, {"member": "Hf0.5Zr0.5O2", "note": "Its faces have over 11 μC/cm² of uncancelled charge.", "r²SCAN+rVV10": 71.0}]}]}